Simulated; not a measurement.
{"formula": "Na2Ta4O11", "space_group": "R-3c", "property": "Bader charges", "method": {"name": "r²SCAN, with Bader's analysis of the density", "program": "our DFT code", "known_error": "In our tests on over 100 crystals, our DFT code's and VASP's mean charges of an element differed by 0.01 e in the median, and by about 0.3 e at most, in perchlorates, where our DFT code's match a calculation with all the electrons."}, "notes": ["A Bader charge is not an oxidation state: in a salt it's usually smaller, and in an alloy it also counts how the atoms share the space.", "Our own script averages the atoms' charges, and gives any maximum of the density on a bond between two like atoms of a non-metal or metalloid to those atoms.", "The values leave out spin–orbit coupling.", "The remaining notes are on the crystal's structure and ground state.", "In a wide-gap oxide of Ti, V, Nb, Ta, Mo or W, the gap in r²SCAN is typically 0 to 15% below the measured edge of absorption, by our tests.", "With spin–orbit coupling a gap in r²SCAN is usually too narrow, so it needn't be nearer the real one than the gap without."], "caution": "The crystal's structure or ground state is in some doubt; see the notes after the results.", "structure": {"cell": {"a": 6.212, "c": 36.685}, "sites": [["Na", "12c", 0, 0, 0.1655], ["Ta", "6b", 0, 0, 0], ["Ta", "18e", 0.3633, 0, 0.25], ["O", "12c", 0, 0, 0.0939], ["O", "18e", 0.752, 0, 0.25], ["O", "36f", 0.0319, 0.2775, 0.5307]], "relaxed_in": "r²SCAN", "starting_structure": "a measured one from the Crystallography Open Database"}, "values": {"mean_charges_e": {"Na": 0.91, "Ta": 3.07, "O": -1.28}, "mean_basin_volumes_Å3": {"Na": 9.2, "Ta": 8.8, "O": 13.7}}, "ground_state": {"method": "r²SCAN", "program": "our DFT code", "energy_above_hull_meV_per_atom": 0, "magnetic_order": "none"}, "notes_on_the_results": {"notes": ["The remaining notes are on the crystal's structure and ground state.", "The ground state's band edges weren't searched for again with spin–orbit coupling, so its gap with that may be too wide."]}, "run_times": {"this_property": ["Our DFT code, r²SCAN single point with Bader charges (34 atoms, 100 k-points): 14 s on 16 vCPUs (AMD EPYC)."]}}